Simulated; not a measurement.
{"formula": "Bi2MnTe4", "space_group": "R-3m", "property": "relaxed structure and ground state", "method": {"name": "PBE", "program": "dft", "in_general": "The crystal is relaxed with density functional theory in a plane-wave PAW code, using PBE, a GGA functional, with spin. DFT starts from a learned potential's guess (PET-MAD or PET-OMat) where that lies near the starting structure, and from the starting structure too where the guess goes far. A few collinear magnetic orders are tried wherever a moment survives, and the relaxation keeps the starting symmetry unless such an order lowers it. All this is at 0 K, for perfectly ordered crystals, without zero-point energy, spin–orbit coupling, a Hubbard U or long-range dispersion forces.", "caveats": ["Spin–orbit coupling, which is left out, may narrow or close this gap. In our tests on 266 insulators with bismuth, pooled over methods from PBE and r²SCAN to hybrids and G₀W₀, it took 0.45 eV off the gap in the median, and up to 1.7."]}, "caution": "Some of these results are doubtful; see the notes after them.", "values": {"volume_Å3_per_atom": 33.32, "density_g_per_cm3": 7.0, "formation_energy_eV_per_atom": -0.184, "band_gap_eV": 0.67, "least_direct_gap_eV": 0.89, "magnetic_order": "antiferromagnetic", "net_spin_moment_μB_per_formula_unit": 0.0, "largest_atomic_spin_moment_μB": 4.26}, "structure": {"cell": {"a": 4.346, "c": 42.772}, "sites": [["Bi", "6c", 0, 0, 0.4194], ["Mn", "3a", 0, 0, 0], ["Te", "6c", 0, 0, 0.1269], ["Te", "6c", 0, 0, 0.298]], "relaxed_in": "PBE", "starting_structure": "a measured one from the Crystallography Open Database", "before_relaxation": {"space_group": "R-3m", "cell": {"a": 4.334, "c": 40.91}, "sites": [["Bi", "6c", 0, 0, 0.4249], ["Mn", "3a", 0, 0, 0], ["Te", "6c", 0, 0, 0.1333], ["Te", "6c", 0, 0, 0.2944]]}}, "measured": ["Measured at an unlisted temperature: a = 4.334 Å and c = 40.910 Å (Lee et al., CrystEngComm, 2013; COD 7210230). The relaxed volume is 5.1% larger. In the measured cell, the relaxed fractional coordinates put every atom within 0.27 Å of its measured place."], "notes_on_the_results": {"notes": ["Relaxed Bi₂MnTe₄: space group R-3m, 7 atoms in the primitive cell, 33.32 Å³ per atom, 7.00 g/cm³", "Neighbours: Bi has 6 Te (3 at 3.06 and 3 at 3.32 Å) [BiTe₆ octahedron, angles 82 to 94°]. Mn has 6 Te at 2.93 Å [MnTe₆ octahedron, angles 84 to 96°]. Te1 has 3 Bi at 3.06 Å. Te2 has 3 Mn at 2.93 Å and 3 Bi at 3.32 Å.", "The strongest bonds, judged by their lengths, form layers, and the shortest contact between those is Te–Te at 4.23 Å.", "DFT ends in this structure both from the starting structure and from a learned potential's guess.", "Formation energy: −0.184 eV per atom, from rhombohedral Bi (space group R-3m), α-Mn (space group I-43m, taken as ferrimagnetic, unlike the real metal) and trigonal Te (space group P3_121).", "Magnetism: antiferromagnetic, with no net moment. Spins are opposed in 2/3 of the Mn–Mn pairs at 4.35 Å. The spins form alternating (101) layers, 3.7 Å apart. The moments within atomic spheres, whose radii are about 0.4 of each atom's shortest bond and so grow with it, are Mn ±4.26 μB.", "This is the lowest state found from four collinear starts. On the structure relaxed from parallel spins, rougher runs with fewer k-points give the states these energies in meV per Mn, by the share of Mn–Mn pairs that are opposed: this order (2/3 at 4.35 Å and 1/3 at 14.69 Å), −13.6; 2/3 at 4.35 Å and 2/3 at 14.69 Å, −13.1; none at 4.35 Å and all at 14.69 Å, −2.0; parallel, 0. With each relaxed and with the full k-points, this state lies 14.7 meV per Mn below parallel spins.", "By our own fit to the orders' energies, the Mn–Mn pairs at 4.35 Å favour opposed spins, yet this order has 1/3 of them parallel. So a non-collinear order, which this search leaves out, may be lower.", "This order shifts atoms by up to 0.01 Å, which is averaged out in the structure above. Before that averaging, Mn has 6 Te (4 at 2.92 and 2 at 2.94 Å).", "Band gap (PBE): 0.67 eV, indirect. The least direct gap is 0.89 eV. That is in the zone of the magnetic cell, which is twice as large as the crystal's primitive cell and folds its bands. Spin–orbit coupling, which is left out, may narrow or close this gap. In our tests on 266 insulators with bismuth, pooled over methods from PBE and r²SCAN to hybrids and G₀W₀, it took 0.45 eV off the gap in the median, and up to 1.7."], "on_the_method": {"caveats": ["By our own fit to the orders' energies, the Mn–Mn pairs at 4.35 Å favour opposed spins, yet this order has 1/3 of them parallel. So a non-collinear order, which this search leaves out, may be lower."]}}, "run_times": {"this_calculation": ["PBE single point, 10 runs (spin-polarised): from 7 s (7 atoms, 64 k-points, light settings) to 49 s (14 atoms, 64 k-points, light settings) on 4 vCPUs, summing to 3.6 min.", "PBE relaxation, 2 runs (7 atoms, spin-polarised): 72 s (49 k-points, 7 steps) and 2.9 min (100 k-points, 11 steps) on 4 vCPUs (Intel Xeon).", "PBE relaxation, 4 runs (spin-polarised): from 18 s (7 atoms, 196 k-points, 7 steps) to 61 s (14 atoms, 49 k-points, 11 steps) on 16 vCPUs (AMD EPYC), summing to 1.9 min.", "PBE single point with band energies, 4 runs (14 atoms, 100 k-points, spin-polarised): from 34 s (bands at 70 k-points) to 40 s (bands at 30 k-points) on 16 vCPUs (AMD EPYC), summing to 2.5 min.", "Together these used 1.7 vCPU-hours."]}}